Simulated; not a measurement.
{"formula": "Ca4GeP4", "space_group": "P4_2/nmc", "property": "point defect", "of": {"defect": "O on P's site"}, "method": {"name": "HSE06 supercell at one k-point, with the atoms held where r²SCAN left them after a search in PBEsol, and corrected for its size", "program": "VASP 6.6.1, with our DFT code for the band gap and the permittivities, our DFT code for the step to the valence-band top, and pydefect 0.10.1 for the correction", "known_error": "Twenty donors' levels were 0.13 eV from measured ones on average, but the eight deeper than 0.1 eV were 0.3 off and the worst 1.2. Any check of this hybrid's levels against measurement, here or in the notes, used r²SCAN's step from the supercell's highest filled level to the valence-band top. None was repeated with the hybrid's own step, which is used here. That step is calculated in our DFT code, and is taken to be the same in VASP."}, "notes": ["Only the nearest neighbours are listed, so longer bonds may be left out."], "caution": "Some of these results are doubtful; see the notes after them.", "structure": {"origin_choice": 2, "cell": {"a": 8.295, "c": 6.191}, "sites": [["Ca", "8g", 0.25, 0.0184, 0.5696], ["Ge", "2a", 0.75, 0.25, 0.75], ["P", "8g", 0.25, 0.517, 0.0369]], "relaxed_in": "r²SCAN", "starting_structure": "a calculated one from the Alexandria database"}, "values": {"host_band_gap_eV": 0.81, "stable_charges": [1, -1], "further_charges_may_be_stable": true, "transition_levels": [{"charges": "+1/-1", "above_valence_band_eV": 0.71, "below_conduction_band_eV": 0.1}]}, "ground_state": {"method": "r²SCAN", "program": "our DFT code", "energy_above_hull_meV_per_atom": 26, "magnetic_order": "none"}, "notes_on_the_results": {"notes": ["Charges from +1 to −1 were calculated, in a supercell of 54 atoms whose images lie 10.4 Å apart. There, at one mean-value k-point, away from Γ, VASP relaxed ten defect structures with PBEsol, and then, with r²SCAN, the best at each charge that the defect held. A relaxation stops, often at its first step in the second functional, once it is predicted to gain under 4 meV more in the first or 8 meV in the second, and that gain is counted. One that runs out of steps may have up to 50 meV left. The size correction (after Kumagai and Oba) uses a static permittivity of 15.6 to 17.4 by axis, from our DFT code's perturbation theory with r²SCAN. That functional gives this crystal a direct gap of only 0.42 eV, so the permittivity is a rough one, from a coarse k-mesh that avoids the points of high symmetry.", "VASP then ran HSE06 on three of the defect's structures and on the perfect cell, with the atoms held. Those are the states that were stable in r²SCAN or might become so, and the hybrid hasn't tested any other charge. The valence-band top is the perfect cell's highest level, moved by HSE06's own step from its k-point to the true top, and the gap of 0.8 eV is HSE06's by our DFT code. The step from the perfect cell's highest filled level to the valence-band top is 0.15 eV, by two HSE06 runs in our DFT code on r²SCAN's structures: the perfect supercell at its one k-point, and the crystal's own cell on a k-mesh. Having only one k-point shifts that level, usually downwards through the exact exchange, and counting the step from it cancels that error.", "As the Fermi level rises through the gap, the defect's charge goes from +1 to −1. (+1/−1) lies 0.71 eV above the valence-band top and 0.10 eV below the conduction-band bottom. It takes more than one electron at once, but there the charge 0 lies 0.03 eV higher, so near that a negative U isn't shown.", "Counting from the valence-band top, the study from r²SCAN's energies, in the same gap, has (+1/0) at 0.59 eV; (0/−1) at 0.71 eV.", "At a charge of +1, it has 1 Ge at 1.90 Å and 3 Ca at 2.36 to 2.49 Å, where P had 1 Ge at 2.34 Å and 6 Ca at 2.91 to 3.31 Å (of which 3 Ca are now 3.88 Å away), and lies 0.9 Å off the site. At a charge of −1, it has 3 Ca at 2.15 Å, where P had 1 Ge at 2.34 Å and 6 Ca at 2.91 to 3.31 Å (of which 3 Ca are now 3.96 to 4.03 Å away and 1 Ge is now 3.48 Å away), and lies 1.3 Å off the site.", "The level (+1/−1) lies so near the conduction-band bottom that the charge −1 may not be stable.", "The remaining notes are on the crystal's structure and ground state.", "The crystal lies 26 meV per atom above another structure of this formula, one built by analogy with a form of Ca₄SiP₄, in space group P-43n.", "In r²SCAN, a gap as narrow as this crystal's is often half the real one, or less."]}, "run_times": {"this_property": ["Our DFT code, r²SCAN single point (18 atoms, 24 k-points): 12 s on 4 vCPUs (AMD EPYC).", "Our DFT code, HSE06 single point with band energies (18 atoms, 54 k-points, bands at 2 k-points): 2.9 min on 16 vCPUs (AMD EPYC).", "Our DFT code, r²SCAN single point with band energies (18 atoms, 54 k-points, bands at 4 k-points): 13 s on 4 vCPUs (AMD EPYC).", "Our DFT code, r²SCAN DFPT permittivity and Born charges with their ground state (18 atoms, 36 k-points): 2.4 min on 16 vCPUs (AMD EPYC).", "Our DFT code, r²SCAN DFPT Γ-point phonons with their ground state (18 atoms, 36 k-points): 11 min on 16 vCPUs (AMD EPYC).", "pydefect, finite-size charge corrections, 11 runs: 2 to 3 s each on 4 vCPUs, summing to 23 s.", "Our DFT code, HSE06 single point of the perfect supercell for the step to the valence-band top (54 atoms, 1 k-point): 10 s on 16 vCPUs (Intel Xeon).", "Our DFT code, HSE06 single point with band edges for the step to the valence-band top (18 atoms, 36 k-points): 25 s on 16 vCPUs (Intel Xeon).", "Its runs, timed or not, include those on the perfect crystal, and the semilocal search for the defect's structures."]}}